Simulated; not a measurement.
{"formula": "YRu", "space_group": "P6_3/mmc", "property": "relaxed structure and formation energy", "method": {"name": "r²SCAN", "program": "dft", "known_error": "On alloys and other crystals with few anions or none in our tests, it missed measured formation enthalpies by 0.05 eV per atom and volumes by 1.5% on average. Its competing phases and elements may have used any of our builds. Put on one zero, their energies agreed within 0.13 meV per atom in nine of ten, but about one magnetic run in fifty ended in another state."}, "notes": ["A learned potential took the relaxation's first steps, and DFT finished it. No distortion of lower symmetry was looked for, except any that an order of spins or orbitals brings, so the crystal may be unstable against one.", "The hull is built from a list of measured and predicted phases of these elements, in the same method. Most of those were relaxed by a learned potential and then loosely by DFT, which in a few left the potential's cell as it was.", "In our tests the cohesive energies of 22 transition metals missed by 0.4 eV per atom on average, and a compound carries its elements' errors in proportion.", "The states at the Fermi level are averaged over about 0.1 eV.", "The formation energy is relative to hcp Y (ferromagnetic in r²SCAN, unlike the real metal; the moments lower that metal by about 40 meV per Y atom) and hcp Ru."], "structure": {"cell": {"a": 4.711, "c": 4.779}, "sites": [["Y", "2c", "1/3", "2/3", 0.25], ["Ru", "2a", 0, 0, 0]], "relaxed_in": "r²SCAN", "before_relaxation": {"source": "a calculated one from the Open Quantum Materials Database", "space_group": "P6_3/mmc", "cell": {"a": 4.656, "c": 4.857}, "sites": [["Y", "2c", "1/3", "2/3", 0.25], ["Ru", "2a", 0, 0, 0]]}}, "values": {"formation_energy_eV_per_atom": -0.283, "energy_above_hull_meV_per_atom": 42, "cohesive_energy_eV_per_atom": 5.49, "band_gap_eV": 0.0, "states_at_fermi_level_per_eV_per_atom": 0.39, "unenhanced_sommerfeld_coefficient_mJ_per_K2_per_mol_of_atoms": 0.91, "density_g_per_cm3": 6.87, "volume_Å3_per_atom": 22.96, "magnetic_order": "none", "dimensions_of_bonding": 3, "is_polar": false, "nearest_neighbours_Å": {"Ru–Ru": 2.39, "Y–Ru": 2.97}, "neighbours": {"Y": "6 Ru at 2.97 Å and 6 Y at 3.62 Å", "Ru": "2 Ru at 2.39 Å (180° apart) and 6 Y at 2.97 Å"}, "lowest_mixture_of_other_formulas": [{"formula": "Y3Ru2", "space_group": "I4/mmm", "share_of_atoms": 0.625, "formation_energy_eV_per_atom": -0.331, "structure_is_by_analogy": true}, {"formula": "YRu2", "space_group": "P6_3/mmc", "share_of_atoms": 0.375, "formation_energy_eV_per_atom": -0.314, "structure_is_from": "the Materials Project"}], "energy_above_that_mixture_meV_per_atom": 42}, "notes_on_the_results": {"notes": ["Another structure of this formula, one built by analogy with a form of LuRu, in space group Pm-3m, lies 5 meV per atom below the crystal, which counts as a tie, and its volume is about 15% smaller.", "No lower state came from starting with parallel spins."]}, "run_times": {"relaxation_and_ground_state": ["The learned potential PET-MAD, first guess at the structure, which DFT may not use (4 atoms): 11 s on 4 vCPUs (Intel Xeon).", "r²SCAN single point, 4 runs (4 atoms): from 7 s (5×5×5 k-mesh, spin-polarised) to 12 s (8×8×8 k-mesh, spin-polarised, light settings) on 4 vCPUs (Intel Xeon), summing to 35 s.", "r²SCAN relaxation (4 atoms, 8×8×8 k-mesh, 5 steps): 10 s on 4 vCPUs (Intel Xeon).", "r²SCAN relaxation (4 atoms, 14×14×14 k-mesh, 6 steps): 9 s on 16 vCPUs (Intel Xeon).", "r²SCAN single point with band energies (4 atoms, 648 k-points, bands at 200 k-points): 13 s on 4 vCPUs (Intel Xeon).", "Together these used 7.0 vCPU-minutes."]}}